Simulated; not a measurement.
{"formula": "Sc3Zr2In3", "space_group": "Immm", "property": "magnetic ground state among collinear orders", "method": {"name": "r²SCAN", "program": "dft", "known_error": "On metals with no moment on V to Ni or in an f shell in our tests, it told rightly whether a magnet has a net moment or is an antiferromagnet in 4 of 7, gave moments to 7 of 18 that have no magnetic order, and made weak magnets' moments several times too large. Its competing phases and elements may have used any of our builds. Put on one zero, their energies agreed within 0.13 meV per atom in nine of ten, but about one magnetic run in fifty ended in another state."}, "notes": ["The moments are spins alone, and a site's is that within a sphere whose radius is about 0.4 of its atom's shortest bond.", "A label such as Sc1 counts that element's sites, in the structure's order."], "caution": "Some of these results are doubtful; see the notes after them.", "values": {"magnetic_order": "antiferromagnetic", "kind_of_order_is_decided_in_this_method": false, "net_moment_μB_per_formula_unit": 0.0, "site_moments_μB": {"Sc1": [0.36, -0.36], "Sc2": [0.13, -0.13], "Zr": [0.22, -0.22]}, "list_of_orders": [{"order": "the ground state's order (spins opposed in half of the Zr–Zr pairs at 3.10 Å, all of the Sc1–Sc1 pairs at 4.30 Å and none at 4.45 Å)", "energy_meV_per_magnetic_atom": -3.7}, {"order": "spins opposed in none of the Sc1–Sc1 pairs at 4.30 Å, none at 4.45 Å and all of the Sc2–Sc2 pairs at 5.74 Å (no moment on Zr)", "energy_meV_per_magnetic_atom": -3.0}, {"order": "parallel spins (0.1 μB on Zr)", "energy_meV_per_magnetic_atom": 0}]}, "structure": {"cell": {"a": 4.297, "b": 4.457, "c": 18.841}, "sites": [["Sc", "2a", 0, 0, 0], ["Sc", "4j", 0.5, 0, 0.3787], ["Zr", "4i", 0, 0, 0.2454], ["In", "2c", 0.5, 0.5, 0], ["In", "4j", 0.5, 0, 0.1279]], "relaxed_in": "r²SCAN", "starting_structure": "a calculated one from the Alexandria database"}, "ground_state": {"method": "r²SCAN", "program": "dft", "energy_above_hull_meV_per_atom": 21}, "notes_on_the_results": {"notes": ["By their coarse meshes of k-points, the list's energies can be several meV off.", "The magnetic order is undecided, since the lowest states are too close to rank with confidence. One of them has a net moment of 0.7 μB per formula unit, and the values are for another. Spins are opposed in half of the Zr–Zr pairs at 3.10 Å and in all of the Sc1–Sc1 pairs at 4.30 Å. The spins form (101) layers 1.0 to 2.1 Å apart, three up and three down. DFT often gives a metal weak moments that the real one lacks, so this one's may not be real.", "This is the lowest state found from six collinear starts. The list's distances and energies, per magnetic atom, are from rougher runs with fewer k-points, on the structure relaxed from parallel spins. With the two compared states relaxed and with the full k-points, this state lies 4.0 meV per magnetic atom below parallel spins. The list leaves out further states, from +0.8 up. The atoms that count as magnetic here are 1/3 of the Sc and all of the Zr."]}}